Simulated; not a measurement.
{"formula": "LaMg6Ag", "space_group": "R-3m", "property": "plasma frequency and Fermi velocity", "method": {"name": "r²SCAN", "program": "The DFT code and BoltzTraP2 26.3.1", "known_error": "In our tests on 28 metals, its plasma frequencies missed the measured ones by 13% in the median and were mostly too high, most of all in the magnets Fe and FeSn, at 1.7 and 2.6 times the measured."}, "notes": ["BoltzTraP2 interpolated the bands from 319 irreducible k-points. The sums over the Fermi surface are at 300 K, without spin–orbit coupling. The plasma frequency is Drude's, unscreened. All electrons are taken to have one mean free path λ, which isn't calculated. Correlations that make electrons heavier are left out."], "structure": {"cell": {"a": 4.956, "c": 27.255}, "sites": [["La", "3a", 0, 0, 0], ["Mg", "6c", 0, 0, 0.1326], ["Mg", "6c", 0, 0, 0.2508], ["Mg", "6c", 0, 0, 0.3989], ["Ag", "3b", 0, 0, 0.5]], "relaxed_in": "r²SCAN", "starting_structure": "a calculated one from the Alexandria database"}, "values": {"plasma_frequency_eV": 3.92, "rms_fermi_velocity_1e5_m_per_s": 5.45, "resistivity_times_mean_free_path_1e-16_ohm_m2": 18.5, "lowest_plasma_frequency_eV": 3.64, "highest_plasma_frequency_eV": 4.42, "resistivity_times_mean_free_path_along_best_axis_1e-16_ohm_m2": 15.1, "resistivity_times_mean_free_path_along_worst_axis_1e-16_ohm_m2": 20.8}, "ground_state": {"method": "r²SCAN", "program": "dft", "energy_above_hull_meV_per_atom": 84, "magnetic_order": "none"}, "notes_on_the_results": {"notes": ["The plasma frequency is 3.64 eV in the ab plane and 4.42 along c, with a root mean square of 3.92. On their own k-mesh, these sums have 0.48 states per eV and atom at the Fermi level.", "The resistivity times λ is 20.8 × 10⁻¹⁶ Ω m² in the ab plane and 15.1 along c, with a harmonic mean of 18.5."]}, "run_times": {"this_property": ["r²SCAN single point with band energies (8 atoms, 256 k-points, bands at 50 k-points): 14 s on 4 vCPUs (AMD EPYC).", "r²SCAN single point with band energies, 4 runs (8 atoms, 256 k-points): from 8 s (bands at 132 k-points) to 10 s (bands at 320 k-points) on 16 vCPUs (AMD EPYC), summing to 35 s.", "BoltzTraP2, band interpolation and Boltzmann transport, 3 runs (8 atoms, 6 bands): from 5 s (50 irreducible k-points) to 6 s (319 irreducible k-points) on 4 vCPUs (AMD EPYC), summing to 16 s.", "Together these used 11 vCPU-minutes."]}}